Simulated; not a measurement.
{"formula": "C16H15NO3S", "space_group": "P-1", "property": "orbital make-up of the electronic states", "method": {"name": "r²SCAN+rVV10, with Löwdin's projections of the states", "program": "our DFT code", "known_error": "In our tests on 61 crystals, our DFT code and VASP agreed within 0.05 eV on a centre and 1 point on a share nine times in ten, but another choice of orbitals often changes a share by 10 to 60% of itself, and typically moves a centre by 0.1 eV, or by 0.3 for an early metal's d and 0.7 for a metal's p."}, "notes": ["Our DFT code projects the states on free atoms' orbitals, made orthogonal by Löwdin's method, and our own script averages over energy, so counts and shares are approximate.", "A shell's centre is the mean energy of the middle 80% of its filled states, over all its element's atoms, and its marks are the means around their 10% and 90% points. Its count includes its share of the bonds, so a formally empty shell has one too.", "Energies are from the valence-band top, and states are counted down to −12 eV. A shell may have gaps between its marks, so its centre is a mean and needn't be a level. Weight in a distant band can pull a mark far out, and the centre too.", "The shares of the highest filled and the lowest empty state are means over any states that are degenerate with them. Those within 0.3 eV can differ, since a flatter band nearby can outweigh that state.", "The rest of the states lies in shells that aren't named, such as most elements' outer s, or in no orbital, as between the atoms.", "The remaining notes are on the crystal's structure and ground state.", "In a crystal of molecules, the gap in r²SCAN+rVV10 was typically 35 to 45% narrower than by G₀W₀ in our tests."], "caution": "Some of these results are doubtful; see the notes after them.", "values": {"filled_shells": {"C 2p": {"electrons_per_atom": 2.8, "centre_eV": -5.0, "lower_mark_eV": -9.4, "upper_mark_eV": -1.3}, "H 1s": {"electrons_per_atom": 0.7, "centre_eV": -5.83, "lower_mark_eV": -9.9, "upper_mark_eV": -3.1}, "O 2p": {"electrons_per_atom": 4.8, "centre_eV": -4.3, "lower_mark_eV": -8.0, "upper_mark_eV": -1.7}, "N 2p": {"electrons_per_atom": 3.3, "centre_eV": -5.83, "lower_mark_eV": -10.4, "upper_mark_eV": -1.4}, "S 3p": {"electrons_per_atom": 1.5, "centre_eV": -8.12, "lower_mark_eV": -11.3, "upper_mark_eV": -5.0}}, "shares_within_0.3_eV_of_the_valence_band_top_percent": {"C 2p": 88, "H 1s": 4, "N 2p": 4, "O 2p": 2, "the rest": 1}, "shares_within_0.3_eV_of_the_conduction_band_bottom_percent": {"C 2p": 79, "S 3p": 6, "O 2p": 4, "H 1s": 1, "N 2p": 1, "the rest": 8}, "shares_of_the_highest_filled_state_percent": {"C 2p": 90, "H 1s": 5, "O 2p": 3, "N 2p": 2, "the rest": 1}, "shares_of_the_lowest_empty_state_percent": {"C 2p": 80, "S 3p": 6, "O 2p": 4, "N 2p": 1, "H 1s": 1, "the rest": 8}}, "structure": {"cell": {"a": 8.234, "b": 9.515, "c": 9.669, "alpha": 78.91, "beta": 65.04, "gamma": 78.07}, "sites": [["C", "2i", 0.0645, 0.2893, 0.0962], ["C", "2i", 0.0632, 0.4873, 0.2012], ["C", "2i", 0.1342, 0.1672, 0.019], ["C", "2i", 0.1127, 0.5251, 0.7624], ["C", "2i", 0.133, 0.5985, 0.243], ["C", "2i", 0.1768, 0.3729, 0.1122], ["C", "2i", 0.2293, 0.0573, 0.3702], ["C", "2i", 0.2513, 0.1072, 0.4863], ["C", "2i", 0.2207, 0.9116, 0.377], ["C", "2i", 0.2647, 1.0117, 0.6106], ["C", "2i", 0.2371, 0.8139, 0.4984], ["C", "2i", 0.2588, 0.8657, 0.614], ["C", "2i", 0.2785, 0.4292, 0.678], ["C", "2i", 0.3213, 0.1295, 0.9576], ["C", "2i", 0.3641, 0.3339, 0.0478], ["C", "2i", 0.4346, 0.2117, 0.9718], ["H", "2i", 0.0477, 0.1034, 0.0067], ["H", "2i", 0.0238, 0.6835, 0.2948], ["H", "2i", 0.2172, 0.1325, 0.2747], ["H", "2i", 0.2388, 0.3344, 0.6598], ["H", "2i", 0.199, 0.8738, 0.2883], ["H", "2i", 0.2581, 0.2211, 0.479], ["H", "2i", 0.2329, 0.6495, 0.1389], ["H", "2i", 0.3235, 0.4808, 0.3057], ["H", "2i", 0.2819, 0.0486, 0.7022], ["H", "2i", 0.23, 0.7007, 0.5016], ["H", "2i", 0.3797, 0.0337, 0.8987], ["H", "2i", 0.3597, 0.481, 0.5654], ["H", "2i", 0.3641, 0.3934, 0.7423], ["H", "2i", 0.453, 0.395, 0.0613], ["H", "2i", 0.4208, 0.8221, 0.0747], ["O", "2i", 0.2097, 0.5409, 0.3537], ["O", "2i", 0.2616, 0.8191, 0.8878], ["O", "2i", 0.4497, 0.6417, 0.7045], ["N", "2i", 0.1155, 0.6455, 0.8291], ["S", "2i", 0.2872, 0.7417, 0.7651]], "relaxed_in": "r²SCAN+rVV10", "starting_structure": "a measured one from the Crystallography Open Database"}, "ground_state": {"method": "r²SCAN+rVV10", "program": "our DFT code", "energy_above_hull_meV_per_atom": 218, "magnetic_order": "none"}, "notes_on_the_results": {"notes": ["What a shell has below the lowest energy that is counted, as in the 2s bands of N, O and F, is left out, so its count can be short. That limit may run through a band here, so the marks and centres of N 2p and S 3p may depend on it.", "The remaining notes are on the crystal's structure and ground state.", "Its volume ends 7% smaller than in the measured structure from which it began. The calculation leaves out thermal and zero-point expansion."]}, "run_times": {"this_property": ["Our DFT code, r²SCAN+rVV10 single point with density of states (72 atoms, 36 k-points, 336-point k-mesh for the density of states): 2.5 min on 16 vCPUs (AMD EPYC)."]}}